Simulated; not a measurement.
{"formula": "CuSCN", "space_group": "Pbca", "property": "the band gap in LAK, TASK, mTASK or HLE17, semilocal stand-ins for a hybrid", "method": {"name": "a meta-GGA made for gaps, starting from the crystal as relaxed in r²SCAN", "program": "VASP 6.6.1", "settings": {"functional": "TASK"}, "run_in": "TASK", "in_general": "Each meta-GGA is self-consistent on the ground state's structure and magnetic order, without spin–orbit coupling. Against measured gaps, our mean signed errors for s–p semiconductors and for insulators over 4.5 eV were: TASK +0.1 and −0.5 eV, mTASK +0.4 and +0.5, LAK −0.2 and −2.4, HLE17 −0.3 and −1.7, and r²SCAN −0.6 and −2.5. All were low for oxides with empty d shells, and TASK averaged −0.7 in oxides and fluorides. VASP gives the levels, and our own scripts find the band edges. Any check in GPAW calls Libxc through a wrapper of our own for LAK and HLE17, and makes some of its PAW files afresh."}, "values": {"band_gap_in_TASK_in_eV": 2.94, "excess_of_the_least_direct_gap_over_the_band_gap_in_TASK_in_eV": 0.08}, "structure": {"cell": {"a": 6.581, "b": 10.969, "c": 7.146}, "sites": [["Cu", "8c", 0.1411, 0.1858, 0.1534], ["C", "8c", 0.1379, 0.5755, 0.7956], ["N", "8c", 0.1186, 0.0221, 0.2336], ["S", "8c", 0.1698, 0.7149, 0.8814]], "relaxed_in": "r²SCAN", "starting_structure": "a calculated one from the Materials Project"}, "notes_on_the_results": {"notes": ["Band gap in TASK, by VASP, on the structure that r²SCAN gave: 2.94 eV, indirect, from Γ to a point near k = (0, 0.4, 0.4). The least direct gap is 3.03 eV, at Γ. Here k is in the reciprocal axes of the conventional cell.", "Band gap in r²SCAN itself, by our DFT code in the ground state: 2.59 eV, indirect, from Γ to a point near k = (0, 0.5, 0.41)."]}, "run_times": {"this_calculation": ["VASP, TASK ground state and band-edge search (32 atoms, 24 k-points): 61 min on 16 vCPUs (AMD EPYC)."]}}